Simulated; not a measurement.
{"formula": "CrVO2Br2", "space_group": "Pmm2", "property": "magnetic ordering temperature, exchange couplings and magnons", "method": {"name": "r²SCAN+U+rVV10 (U = 1 eV on Cr and 1 eV on V) fit to collinear orders' energies, with a classical Monte Carlo", "program": "The DFT code and UppASD 6.0.2", "known_error": "On oxides and fluorides with a U it was mostly too low, and came within a quarter of the measured ordering temperature for 7 of 9 in our first test but only 1 of 11 in a second, where it gave 0.1 to 2 times the measured one, and it was far too high for a ferromagnetic iodide."}, "notes": ["These values belong to the calculated collinear order, which may well not be the real one, and another order would have others.", "The couplings are from the energies of collinear orders, with the relaxed crystal held. 17 runs were made, in cells of up to 24 atoms. The k-meshes have 48 to 180 points.", "The model leaves out anisotropy, which can hold a collinear order against a small gain.", "The Curie–Weiss temperature is much rougher than an ordering temperature, and can have the wrong sign where couplings compete.", "A coupling's neighbours are the number of such pairs that an atom of its first site has, on average.", "With a U the couplings and magnons may still be too strong. Classical spins order too low, which can hide that in the temperature.", "The remaining notes are on the crystal's structure and ground state.", "In our tests on oxides, the gap in r²SCAN with a U missed measured ones by 0.5 eV on average, and was about as often too wide as too narrow.", "r²SCAN+U+rVV10 can choose the wrong magnetic order, or give one to a crystal that really has none."], "caution": "Some of these results are doubtful; see the notes after them.", "structure": {"cell": {"a": 3.352, "b": 3.821, "c": 8.313}, "sites": [["Cr", "1a", 0, 0, 0], ["V", "1d", 0.5, 0.5, 0.2063], ["O", "1b", 0, 0.5, 0.0561], ["O", "1c", 0.5, 0, 0.1445], ["Br", "1b", 0, 0.5, 0.4321], ["Br", "1c", 0.5, 0, 0.7804]], "relaxed_in": "r²SCAN+U+rVV10 (U = 1 eV on Cr and 1 eV on V)", "starting_structure": "a calculated one from the Open Quantum Materials Database"}, "values": {"curie_temperature_K": null, "mean_field_temperature_K": null, "curie_weiss_temperature_K": 104, "model_keeps_the_order": false, "magnon_bandwidth_meV": null, "mean_spins_with_what_they_induce_μB": {"Cr": 3.0, "V": 2.0}, "chief_couplings": [{"pair": "Cr–V", "distance_Å": 3.07, "neighbours": 4, "J_meV": 3.3}, {"pair": "Cr–V", "distance_Å": 7.07, "neighbours": 4, "J_meV": 0.09}, {"pair": "Cr–Cr", "distance_Å": 3.35, "neighbours": 2, "J_meV": 1.7}, {"pair": "Cr–Cr", "distance_Å": 3.82, "neighbours": 2, "J_meV": 11.2}, {"pair": "V–V", "distance_Å": 3.35, "neighbours": 2, "J_meV": -2.1}, {"pair": "V–V", "distance_Å": 3.82, "neighbours": 2, "J_meV": -4.1}, {"pair": "V–V", "distance_Å": 5.08, "neighbours": 4, "J_meV": 0.08}]}, "ground_state": {"method": "r²SCAN+U+rVV10", "program": "dft", "energy_above_hull_meV_per_atom": 43, "magnetic_order": "ferromagnetic", "kind_of_order_is_decided_in_this_method": false}, "notes_on_the_results": {"notes": ["They are fitted to E = −Σ J e·e over pairs of unit vectors, so a positive J favours parallel spins. There are 8 couplings, out to 7.1 Å, which take in those of longer bonds. Of the couplings, 1 is too small to tell from none, and taken as none. The fit has no separate term for 4 bonds within that reach, the shortest at 5.65 Å, so their couplings are either missing or taken in by others. The model lacks a coupling between spins two steps apart along a row of neighbours, at 6.7 Å, which no order in a merely doubled cell can show. The fit misses the energies by 0.07 meV per spin, where those energies span 20 meV per spin.", "All of one atom's couplings add up to: Cr +39.6, V +1.57 meV.", "Cooled in UppASD, the model ends in a spiral or canted state, 1.3 meV per spin below this order. That gain is 10.9% of the cooled state's energy. In that state the Cr–V pairs at 3.07 Å that are parallel in this order have a mean cosine of +0.55, and the V–V pairs at 3.82 Å that are parallel in this order have a mean cosine of −0.40.", "In a classical Monte Carlo (UppASD) the cooled state orders at 52 K, against 117 K in mean field. Since that state isn't the collinear order that was calculated, neither of its temperatures is given as a value. In one direction its order has next to no stiffness, since its layers or chains are hardly coupled or since couplings cancel, and a lone layer or chain of such spins never quite orders. So the Monte Carlo's figure is only an estimate: the temperature at which the order spreads across the finite sample that was simulated, or across one of its layers. Whether and where the real crystal orders would depend on its anisotropy and on quantum fluctuations, which are left out.", "With the same couplings, quantum spins that all had one S would have mean-field and Curie–Weiss temperatures (S + 1)/S times as large as these classical ones. But the model's moments differ in size, and if the real spins do too, no such factor holds.", "The remaining notes are on the crystal's structure and ground state.", "The magnetic order is undecided, since the lowest states are too close to rank with confidence."]}, "run_times": {"this_property": ["r²SCAN+U+rVV10 single point, 6 runs (spin-polarised): from 6 s (12 atoms, 84 k-points) to 36 s (24 atoms, 48 k-points) on 16 vCPUs, summing to 2.0 min.", "r²SCAN+U+rVV10 single point, 11 runs (spin-polarised): from 22 s (6 atoms, 180 k-points) to 67 s (12 atoms, 96 k-points) on 4 vCPUs (Intel Xeon), summing to 7.7 min.", "UppASD, classical Heisenberg Monte Carlo temperature scan with the model's ground state (2 spins and 14 couplings per cell, supercells of some thousands of spins): 34 s on 16 vCPUs (AMD EPYC).", "Together these used 71 vCPU-minutes."]}}